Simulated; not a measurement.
{"material": "amorphous La₆₉Hf₁₈Si₁₃ oxide", "family": "amorphous high-κ oxides", "design": {"base": "La", "second": "Si", "second_percent": 13, "third": "Hf", "third_percent": 18, "fourth": null, "fourth_percent": 0, "nitrogen": 0}, "nominal_atomic_percent": {"Hf": 6.78, "La": 25.99, "O": 62.34, "Si": 4.9}, "method": "One cell of this glass, which learned potentials quenched from the melt and DFT then relaxed. One cell's values scatter about the glass's. Springs kept the hot anions from pairing. So fast a quench leaves more disorder than a real glass has, and the composition may really crystallise or unmix. VASP then calculated the cells in r²SCAN+rVV10 at one k-point, without spin. A learned potential proposes how the ions follow a strain or a field, and directions in which it slides are pinned. That can leave one cell's modulus a fifth too high. The moduli are Voigt's averages, an upper bound. Neighbours are counted within 1.32 times the cation's usual distance to its three nearest anions, and their means are over the cations. The mean bond length averages each kind of bond's median. The formation energy is from the elements' crystals and molecules, with no correction. The electrons' responses are plain r²SCAN's. The spectrum is of independent electrons on a finer mesh, with the empty bands raised by HSE06's shift. Tauc's line is fitted where α is 30,000 to 200,000 per cm, and no gap is given where it ends well below the cells' lowest transitions. The index is at 633 nm, from ε∞ in a finite field, with that spectrum's dispersion.", "check_against_measurements": {"summary": "Against measurements on dense films and bulk glasses of oxides and oxynitrides, this method's mean error, and its root-mean-square error in a change, were: density 1% low and 5% (45 cases); Young's modulus 18% low and 21% (29 cases); index 1% high and 3% (34 cases); dielectric constant κ 3% low and 37% (76 cases); Tauc gap 13% low and 23% (31 cases, and 1 with no value). Over amorphous materials of all sorts, they were 1% high and 2% for 50 bond lengths, and 1% high and 13% for 53 coordination numbers. No formation energy or thermal conductivity was compared.", "properties": {"density": {"bar": "met", "least_change_taken_as_resolved": "12%"}, "Young's modulus": {"bar": "missed, with an error in a change of 21% (23% among films), against a bar of 11% and 64% for predicting no change", "least_change_taken_as_resolved": "26%"}, "refractive index": {"bar": "missed, with an error in a change of 4.1% among films, against a bar of 3.5% and 19% for predicting no change", "least_change_taken_as_resolved": "7%"}, "dielectric constant κ": {"bar": "missed, with an error in a change of 37% (45% among films), against a bar of 15% and 90% for predicting no change", "least_change_taken_as_resolved": "57%"}, "Tauc gap": {"bar": "missed, with an error in a change of 23%, against a bar of 9% and 39% for predicting no change", "least_change_taken_as_resolved": "26%"}, "mean bond length": {"bar": "missed, with an error in a change of 2.7% among films, against a bar of 2% and 22% for predicting no change", "least_change_taken_as_resolved": "4%"}, "mean coordination number": {"bar": "missed, with an error in a change of 13% (15% among films), against a bar of 10% and 69% for predicting no change", "least_change_taken_as_resolved": "17%"}}}, "known_limit": "In the comparison with measurements, five of nine films with much La or Zr had a calculated κ of 1.6 to 1.8 times the measured one, though two of LaLuO₃ had a third too little. So a rise in κ that comes from adding either may not be real.", "atoms_in_the_cell": {"Hf": 7, "La": 26, "O": 63, "Si": 5}, "density_g_per_cm3": 6.27, "youngs_modulus_gpa": 82.405, "mean_coordination": 6.184, "mean_bond_length_angstrom": 2.338, "formation_energy_ev_per_atom": -3.638, "static_dielectric_constant": 20.373, "refractive_index": 1.99, "tauc_gap_ev": 5.365, "bulk_modulus_gpa": 75.708, "shear_modulus_gpa": 31.247, "electronic_dielectric_constant": 3.851, "hse06_gap_between_levels_at_gamma_ev": 5.202, "failures": [], "structure_from_the_learned_potential": {"cubic_cell_side_angstrom": 11.672, "positions_angstrom": {"Hf": [[4.098, 2.815, 6.657], [6.827, 2.413, 10.721], [6.661, 10.051, 10.498], [10.802, 6.561, 2.129], [5.246, 6.228, 7.455], [0.961, 9.74, 7.672], [2.134, 0.068, 4.42]], "La": [[10.466, 10.388, 10.902], [4.228, 0.417, 9.598], [8.245, 0.71, 1.84], [1.855, 6.461, 5.38], [10.182, 2.793, 4.507], [8.501, 8.021, 8.013], [10.295, 2.45, 10.128], [0.693, 1.361, 7.287], [5.945, 0.887, 4.632], [1.308, 9.158, 2.303], [4.598, 2.133, 1.481], [2.487, 3.355, 10.21], [4.371, 9.511, 6.998], [2.58, 9.072, 10.685], [3.042, 5.944, 1.18], [11.324, 6.667, 10.213], [1.965, 3.417, 3.777], [7.137, 8.671, 4.868], [4.872, 9.81, 1.887], [7.127, 6.457, 0.731], [0.939, 0.982, 1.03], [8.957, 0.018, 7.715], [10.643, 9.424, 4.987], [11.078, 4.878, 7.266], [7.636, 3.389, 7.243], [5.111, 5.183, 4.087]], "O": [[9.377, 4.449, 9.012], [9.572, 5.445, 3.383], [4.917, 2.606, 10.482], [5.593, 10.294, 5.231], [3.047, 4.17, 5.671], [0.69, 5.085, 2.014], [8.751, 6.71, 10.312], [2.232, 6.347, 10.408], [5.937, 0.185, 2.38], [0.031, 7.612, 3.558], [5.605, 4.474, 6.525], [2.915, 5.789, 3.45], [8.28, 1.499, 4.078], [6.868, 8.54, 2.387], [3.589, 1.395, 5.35], [9.183, 7.757, 1.596], [0.122, 7.578, 0.645], [3.024, 3.674, 0.914], [0.893, 8.427, 6.267], [0.383, 3.225, 8.762], [10.269, 4.977, 0.653], [0.956, 10.409, 0.341], [10.216, 0.744, 0.323], [10.439, 6.928, 8.128], [8.978, 4.678, 5.768], [8.245, 10.107, 0.663], [8.613, 9.823, 6.348], [9.28, 7.326, 5.384], [5.934, 1.84, 6.877], [4.536, 10.407, 11.295], [0.358, 8.929, 9.496], [0.287, 4.59, 5.172], [5.023, 2.95, 3.553], [6.327, 8.234, 11.233], [3.179, 8.349, 1.157], [7.324, 4.508, 10.704], [5.713, 10.314, 8.746], [11.202, 2.801, 2.304], [7.221, 6.21, 4.373], [3.017, 2.093, 8.151], [5.283, 5.73, 1.741], [0.735, 1.674, 4.996], [8.075, 2.024, 9.155], [6.316, 7.923, 7.063], [0.428, 10.865, 3.634], [2.528, 1.203, 11.021], [1.473, 6.037, 7.946], [8.912, 9.9, 3.237], [6.642, 0.394, 10.898], [7.201, 5.726, 8.37], [9.958, 2.135, 6.824], [3.714, 7.563, 8.528], [8.495, 9.972, 9.467], [2.507, 1.296, 2.715], [4.214, 6.89, 5.876], [3.878, 5.065, 8.658], [7.114, 2.501, 0.982], [2.688, 10.32, 8.714], [2.026, 10.983, 6.313], [11.096, 10.783, 6.99], [10.775, 0.406, 9.242], [3.12, 10.254, 3.439], [0.412, 3.244, 11.598]], "Si": [[2.773, 6.262, 8.863], [8.344, 9.107, 1.949], [8.187, 5.358, 9.639], [11.442, 3.989, 1.219], [8.782, 5.924, 4.715]]}}, "structure_relaxed_by_dft": {"cubic_cell_side_angstrom": 11.675, "positions_angstrom": {"Hf": [[4.111, 2.828, 6.654], [6.825, 2.417, 10.719], [6.652, 10.054, 10.499], [10.795, 6.574, 2.121], [5.264, 6.22, 7.464], [0.971, 9.753, 7.683], [2.123, 0.066, 4.427]], "La": [[10.481, 10.387, 10.902], [4.226, 0.417, 9.599], [8.253, 0.704, 1.829], [1.866, 6.459, 5.39], [10.173, 2.8, 4.498], [8.502, 8.031, 8.032], [10.309, 2.448, 10.137], [0.7, 1.369, 7.287], [5.937, 0.882, 4.631], [1.306, 9.163, 2.308], [4.616, 2.157, 1.486], [2.492, 3.363, 10.205], [4.372, 9.488, 6.998], [2.585, 9.05, 10.685], [3.037, 5.944, 1.192], [11.311, 6.648, 10.221], [1.98, 3.408, 3.776], [7.146, 8.675, 4.872], [4.862, 9.827, 1.902], [7.118, 6.456, 0.737], [0.96, 0.998, 1.022], [8.948, 0.016, 7.727], [10.64, 9.423, 5.007], [11.082, 4.86, 7.269], [7.653, 3.395, 7.245], [5.108, 5.193, 4.099]], "O": [[9.404, 4.465, 9.045], [9.584, 5.444, 3.371], [4.91, 2.612, 10.489], [5.581, 10.283, 5.215], [3.065, 4.189, 5.661], [0.693, 5.11, 2.007], [8.76, 6.724, 10.323], [2.224, 6.278, 10.411], [5.926, 0.201, 2.375], [0.008, 7.634, 3.549], [5.622, 4.478, 6.517], [2.917, 5.822, 3.453], [8.266, 1.498, 4.067], [6.843, 8.552, 2.392], [3.578, 1.408, 5.359], [9.16, 7.75, 1.598], [0.097, 7.601, 0.632], [2.989, 3.658, 0.954], [0.949, 8.455, 6.263], [0.392, 3.224, 8.774], [10.265, 4.986, 0.645], [0.964, 10.419, 0.351], [10.217, 0.744, 0.324], [10.442, 6.922, 8.123], [8.973, 4.681, 5.755], [8.23, 10.112, 0.665], [8.604, 9.836, 6.353], [9.275, 7.333, 5.385], [5.944, 1.838, 6.871], [4.547, 10.399, 11.301], [0.365, 8.929, 9.498], [0.288, 4.584, 5.172], [5.009, 2.955, 3.58], [6.337, 8.22, 11.208], [3.179, 8.348, 1.156], [7.329, 4.507, 10.717], [5.721, 10.321, 8.736], [11.222, 2.811, 2.308], [7.224, 6.225, 4.335], [3.025, 2.09, 8.145], [5.275, 5.703, 1.735], [0.726, 1.676, 4.989], [8.08, 2.03, 9.162], [6.329, 7.917, 7.07], [0.424, 10.858, 3.652], [2.516, 1.208, 11.005], [1.487, 6.017, 7.927], [8.912, 9.896, 3.243], [6.632, 0.397, 10.892], [7.203, 5.718, 8.379], [9.952, 2.18, 6.825], [3.719, 7.542, 8.554], [8.503, 9.981, 9.469], [2.52, 1.272, 2.725], [4.223, 6.9, 5.892], [3.889, 5.036, 8.646], [7.137, 2.504, 0.97], [2.706, 10.317, 8.72], [2.028, 11.024, 6.34], [11.095, 10.775, 6.999], [10.79, 0.401, 9.245], [3.118, 10.249, 3.46], [0.417, 3.264, 11.592]], "Si": [[2.78, 6.232, 8.862], [8.328, 9.106, 1.952], [8.194, 5.365, 9.654], [11.449, 4.006, 1.215], [8.783, 5.933, 4.7]]}}, "run_times": ["melt and quench on the learned potential PET-MAD-S 1.6 (with VASP's single points, to correct its pressure), 6 runs (98 to 101 atoms): 3,596 to 10,322 s each on 4 vCPUs (Intel Xeon).", "r²SCAN+rVV10 relaxation in VASP, 6 runs (98 to 101 atoms): 608 to 4,588 s each on 16 vCPUs (AMD EPYC).", "r²SCAN response to a field in VASP, 4 runs (98 to 101 atoms): 3,621 to 5,949 s each on 16 vCPUs (AMD EPYC).", "r²SCAN+rVV10 force constants in VASP, 4 runs (98 to 101 atoms): 943 to 1,895 s each on 16 vCPUs (AMD EPYC, Intel Xeon).", "r²SCAN+rVV10 elastic constants in VASP, 6 runs (98 to 101 atoms): 2,338 to 4,391 s each on 16 vCPUs (AMD EPYC).", "HSE06 levels in VASP, 4 runs (98 to 101 atoms): 601 to 1,338 s each on 16 vCPUs (AMD EPYC, Intel Xeon).", "r²SCAN optical spectrum in VASP, 4 runs (98 to 101 atoms): 1,525 to 1,912 s each on 16 vCPUs (AMD EPYC)."]}